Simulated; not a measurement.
{"formula": "VMoIr6", "space_group": "P-6m2", "property": "electric field gradients and quadrupole couplings", "method": {"name": "r²SCAN", "program": "dft", "known_error": "These runs use's own PAW data, which differ from the ground state's."}, "notes": ["The gradients are for atoms at rest. Vzz is the tensor's principal value of largest size. A coupling is the size of eQVzz/h, for the isotope's tabulated quadrupole moment Q (Stone, IAEA, INDC(NDS)-0833, 2021). A site's number counts its element's sites in the structure's order.", "Spin–orbit coupling is left out, which can move the gradients at and beside Ir. In our tests it moved some heavy elements' by next to nothing, and Bi's in Bi₂Se₃ by over half."], "caution": "Some of these results are doubtful; see the notes after them.", "values": {"sites": {"V": {"Vzz_1e21_V_per_m2": -1.58, "asymmetry": 0.0, "isotope": "51V", "quadrupole_coupling_size_MHz": 1.99, "highest_NQR_line_MHz": 0.427}, "Mo": {"Vzz_1e21_V_per_m2": -2.71, "asymmetry": 0.0, "isotope": "95Mo", "quadrupole_coupling_size_MHz": 1.44, "highest_NQR_line_MHz": 0.433}, "Ir1": {"Vzz_1e21_V_per_m2": -6.49, "asymmetry": 0.33, "Vzz_axis": "along c", "isotope": "191Ir", "quadrupole_coupling_size_MHz": 128, "highest_NQR_line_MHz": 65.2}, "Ir2": {"Vzz_1e21_V_per_m2": -4.67, "asymmetry": 0.34, "Vzz_axis": "along c", "isotope": "191Ir", "quadrupole_coupling_size_MHz": 92.1, "highest_NQR_line_MHz": 46.9}}}, "structure": {"cell": {"a": 5.464, "c": 4.359}, "sites": [["V", "1a", 0, 0, 0], ["Mo", "1d", "1/3", "2/3", 0.5], ["Ir", "3j", 0.5002, 0.4998, 0], ["Ir", "3k", 0.834, 0.166, 0.5]], "relaxed_in": "r²SCAN", "starting_structure": "a calculated one from the Open Quantum Materials Database"}, "ground_state": {"method": "r²SCAN", "program": "dft", "energy_above_hull_meV_per_atom": 0, "magnetic_order": "none"}, "notes_on_the_results": {"notes": ["At Ir2, a coarser mesh of k-points changes the gradient by 5%.", "By Löwdin's projections in the DFT code, Ir1's d orbitals hold 7.86 electrons, and dxy + dx²−y² − (dxz + dyz)/2 − dz² is +0.04, with z along the axis of Vzz; Ir2's d orbitals hold 7.87 electrons, and dxy + dx²−y² − (dxz + dyz)/2 − dz² is −0.01, with z along the axis of Vzz. These counts move charge from anions to cations, so they compare only between sites with like neighbours, and to about 0.03 electron. A positive imbalance makes Vzz more positive, but uneven p orbitals, which aren't counted, often outweigh it.", "The gradient at Ir1 and Ir2 is less sure than the known error says.", "At V and Mo, a coarser mesh of k-points may change the gradient by up to a quarter, or by 0.04 × 10²¹ V/m² where it is small."]}, "run_times": {"this_property": ["r²SCAN single point with electric field gradients (8 atoms, 4,275 k-points): 56 s on 4 vCPUs (Intel Xeon).", "r²SCAN single point with electric field gradients on a coarser k-mesh as a check (8 atoms, 2,160 k-points): 2.5 min on 4 vCPUs (Intel Xeon).", "r²SCAN single point (8 atoms, 972 k-points): 35 s on 4 vCPUs (AMD EPYC).", "Together these used 16 vCPU-minutes."]}}